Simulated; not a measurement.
{"formula": "Hf3NbV8", "space_group": "R3m", "property": "orbital make-up of the electronic states", "method": {"name": "r²SCAN, with Löwdin's projections of the states", "program": "our DFT code", "known_error": "In our tests on 61 crystals, our DFT code and VASP agreed within 0.05 eV on a centre and 1 point on a share nine times in ten, but another choice of orbitals often changes a share by 10 to 60% of itself, and typically moves a centre by 0.1 eV, or by 0.3 for an early metal's d and 0.7 for a metal's p."}, "notes": ["Our DFT code projects the states on free atoms' orbitals, made orthogonal by Löwdin's method, and our own script averages over energy, so counts and shares are approximate.", "A shell's centre is the mean energy of the middle 80% of its filled states, over all its element's atoms, and its marks are the means around their 10% and 90% points. Its count includes its share of the bonds, so a formally empty shell has one too.", "Energies are from the Fermi level, and states are counted down to −17 eV. A shell may have gaps between its marks, so its centre is a mean and needn't be a level. Weight in a distant band can pull a mark far out, and the centre too.", "Densities of states are of both spins, and are converged to about 5%, except beside narrow peaks and in dips. Those at the Fermi level are averaged over about 0.1 eV, so beside a steep edge they take in its tail.", "The rest of the states lies in shells that aren't named, such as most elements' outer s, or in no orbital, as between the atoms. Most metals' empty p shells aren't projected on, so their neighbours' counts and shares take in part of that weight.", "These states are calculated without spin–orbit coupling, which would split Hf 5d.", "The remaining notes are on the crystal's structure and ground state.", "r²SCAN can give a metal moments that are too large, or that the real one lacks, and can choose the wrong order."], "caution": "The crystal's structure or ground state is in some doubt; see the notes after the results.", "values": {"filled_shells": {"Hf 5d": {"electrons_per_atom": 3.1, "centre_eV": -1.29, "lower_mark_eV": -3.1, "upper_mark_eV": -0.2}, "Nb 4d": {"electrons_per_atom": 4.3, "centre_eV": -1.32, "lower_mark_eV": -3.0, "upper_mark_eV": -0.3}, "V 3d": {"electrons_per_atom": 4.0, "centre_eV": -1.13, "lower_mark_eV": -2.7, "upper_mark_eV": -0.2}}, "states_at_the_fermi_level_per_eV_per_atom": 1.6, "mean_states_per_eV_per_atom_in_ranges_from_the_fermi_level": {"−1.5 to 0 eV": 1.88, "−0.3 to 0 eV": 1.92, "0 to 0.3 eV": 1.27, "0 to 1.5 eV": 0.73}, "shares_at_the_fermi_level_percent": {"V 3d": 56, "Hf 5d": 23, "Nb 4d": 5, "the rest": 16}, "states_at_the_fermi_level_per_eV_per_atom_of_its_element": {"Hf 5d": 1.5, "Nb 4d": 0.93, "V 3d": 1.35}}, "structure": {"cell": {"a": 5.151, "c": 25.378}, "sites": [["Hf", "3a", 0, 0, 0], ["Hf", "3a", 0, 0, 0.125], ["Hf", "3a", 0, 0, 0.5028], ["Nb", "3a", 0, 0, 0.6259], ["V", "3a", 0, 0, 0.3136], ["V", "3a", 0, 0, 0.8136], ["V", "9b", 0.1652, 0.8348, 0.8986], ["V", "9b", 0.1682, 0.8318, 0.3947]], "relaxed_in": "r²SCAN", "starting_structure": "a calculated one from the Alexandria database"}, "ground_state": {"method": "r²SCAN", "program": "our DFT code", "energy_above_hull_meV_per_atom": 37, "magnetic_order": "ferrimagnetic", "kind_of_order_is_decided_in_this_method": false}, "notes_on_the_results": {"notes": ["Within 1.5 eV of the Fermi level the density of states, per eV and atom and averaged over about 0.1 eV, is highest (2.48) at −0.40 eV. It stays above half of that from −1.33 to +0.13 eV. Within 1.5 eV of the Fermi level it is lowest (0.30) at +0.65 eV.", "The remaining notes are on the crystal's structure and ground state.", "Another structure of this formula, one from Alexandria in space group P3m1, lies 14 meV per atom below the crystal.", "The magnetic order is undecided, since the lowest states are too close to rank with confidence."]}, "run_times": {"this_property": ["Our DFT code, r²SCAN single point with density of states (12 atoms, 8×8×8 k-mesh, 15×15×15 k-mesh for the density of states, spin-polarised): 3.4 min on 16 vCPUs (AMD EPYC)."]}}